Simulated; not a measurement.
{"title": "Ligand's swap with surface hydrogen, on Ge(100)-(2×1), with one H on each dimer atom: SiMe₃(NMe₂) swaps NMe₂ for the hydrogen of Ge–H", "sort": "ligand's swap with surface hydrogen", "process": "Steps of this sort occur in area-selective deposition. These molecules and this surface are one of many combinations that were calculated for comparison, and need not be a working process.", "equation": "Ge–H* + SiMe₃(NMe₂) → Ge–NMe₂* + SiHMe₃", "notation": "A star marks what is bound to the surface. Me is methyl and NMe₂ is dimethylamido.", "surface": "Ge(100)-(2×1), with one H on each dimer atom", "molecules": ["SiMe₃(NMe₂), (dimethylamino)trimethylsilane (DMATMS)"], "series": [{"series": "on several surfaces: SiMe₃(NMe₂) swaps NMe₂ for the hydrogen of X–H", "what_changes": "the surface", "here": "Ge(100)-(2×1), with one H on each dimer atom"}, {"series": "on Ge(100)-(2×1), with one H on each dimer atom: a precursor of Si swaps NMe₂ for the hydrogen of Ge–H", "what_changes": "the rest of the precursor", "here": "SiMe₃(NMe₂)"}], "method": {"slab": "The slab was cut from the bulk crystal, with 7 atomic layers and an H-capped back. The lowest 2 layers and their H are held. The cell has r²SCAN+rVV10's own lattice constants. For this record DFT relaxed all but the 32 held atoms of the slab's 80 (Ge₅₆H₂₄), in a periodic cell of 11.31 by 11.31 Å at 90° (1.28 nm²) that is 30 Å high.", "dft": "Plane-wave PAW DFT in our DFT code, with a cutoff of 510 eV (around which the plane waves fade out), a 2×2 mesh of k-points shifted from Γ by 0.5 and 0.5 of a step, Gaussian smearing of 0.01 eV and a dipole correction. Each gas is one molecule in a box, at the same cutoff. Structures were converged on r²SCAN+rVV10's own forces, to 0.03 eV/Å unless a doubt says otherwise, by our optimiser, in which a learned potential only chooses the next point. Each energy is then a single point with a search for lower electronic states, magnetic ones included. The values in HSE06-D3(BJ), rev-vdW-DF2, RPBE and ωB97M-V are such single points on r²SCAN+rVV10's structures, and not those methods' own minima or saddles. RPBE has no dispersion term, so can put a state that dispersion binds, as it does a large adsorbed molecule, far too high.", "search": "Paths were searched with the potential PET-MAD (PET-MAD-S 1.6, learned from r²SCAN without spin), with D3(BJ) added. From 1 choice of reacting atoms it relaxed 160 poses with the bonds half made, tried to climb from 32 of them to saddles, and drove the bonds from 52 other starts, and found 0 paths. A second learned potential made 138 further searches for saddles and relaxed 200 poses of the adsorbed gas. The path that is given began as the second potential's proposal. One of the lowest paths was then tried in DFT. Each saddle has a negative curvature in DFT, and was followed down on both sides. A lower path, or another reaction altogether, may exist. Any barrier between the gas and the path's start wasn't searched for in DFT.", "zero_point_terms": "They are harmonic, from the vibrations of 12 atoms at and around the reacting bonds, with all the others held. Each is for r²SCAN+rVV10's own states, and needn't suit a method whose value is between others. None is given for a value whose free molecule isn't wholly among those atoms.", "warnings": "The optimiser's points go through the program's interface for dynamics, which can warn of a trajectory's energy whenever the search jumps to an unrelated structure. A real change of electronic state at a given structure shows against its single point, and is then listed as a doubt."}, "known_errors": ["This sort of step hasn't been checked against measurements. Where 17 of our saddles' energies from the gas were set against experiments, mostly for small molecules on silicon and metals, r²SCAN+rVV10 was off by 0.38 eV on average (70% of their mean size), and too low in 16. On the same structures the error was 0.30 eV (55%) in rev-vdW-DF2, 0.28 eV (51%) in RPBE.", "In 97 random steps of this kind, searched with one potential, a second search with twice the tries found a path more than 0.1 eV lower, or one with no barrier, in 16, where barriers averaged 0.9 eV. Three slower ones hadn't ended, and neither search can find a mechanism that wasn't among its routes.", "On our structures, mostly of non-metals, VASP's single points repeated 133 of r²SCAN+rVV10's barriers to 0.008 eV on average (1% of their mean size), and 159 reaction energies to 0.012 eV (1%). A finer k-mesh moved such values by under 0.01 eV on average (under 1%), and by 0.17 eV at most.", "Energies are electronic ones, extrapolated to no smearing, with no zero-point, thermal or entropy terms and no spin–orbit coupling. They hold for this slab and coverage, and the slab's size wasn't varied for this case."], "reacting_bonds": {"site_and_mechanism": "at a GeH bonded to three Ge", "bonds_to_form": ["Ge50–N95", "Si81–H74"], "bonds_to_break": ["Ge50–H74"], "bonds_free_to_break_or_stay": ["Si81–N95"]}, "outcome": "One saddle was found on the path.", "values": [{"quantity": "barrier", "definition": "The energy of the saddle less that of the path's start.", "eV": {"r²SCAN+rVV10": 1.54, "HSE06-D3(BJ)": 1.56, "rev-vdW-DF2": 1.48, "RPBE": 2.1, "ωB97M-V": 1.72}, "agreement": "The slab's 4 methods with dispersion span 0.24 eV, or 16% of r²SCAN+rVV10's value.", "zero_point_term_to_add_eV": {"r²SCAN+rVV10": -0.03}}, {"quantity": "saddle's energy from the gas", "definition": "The energy of the saddle less that of the reactants apart. It's negative where the saddle lies below the gas's level.", "eV": {"r²SCAN+rVV10": 1.08, "HSE06-D3(BJ)": 1.0, "rev-vdW-DF2": 1.06, "RPBE": 2.41, "ωB97M-V": 1.21}, "agreement": "The slab's 4 methods with dispersion agree on the sign, and span 0.21 eV, or 19% of r²SCAN+rVV10's value. RPBE, without dispersion, has the same sign as r²SCAN+rVV10."}, {"quantity": "reverse barrier", "definition": "The energy of the saddle less that of the path's end.", "eV": {"r²SCAN+rVV10": 1.02, "HSE06-D3(BJ)": 1.08, "rev-vdW-DF2": 1.0, "RPBE": 1.55, "ωB97M-V": 1.22}, "agreement": "The slab's 4 methods with dispersion span 0.22 eV, or 22% of r²SCAN+rVV10's value.", "zero_point_term_to_add_eV": {"r²SCAN+rVV10": -0.04}}, {"quantity": "largest rise", "definition": "Each method's own largest rise from one state to a later one, between the reactants and the products, among the states that it calculated. In r²SCAN+rVV10 it's from the path's start to the saddle.", "eV": {"r²SCAN+rVV10": 1.54, "HSE06-D3(BJ)": 1.56, "rev-vdW-DF2": 1.48, "RPBE": 2.41, "ωB97M-V": 1.72}, "agreement": "The slab's 4 methods with dispersion span 0.24 eV, or 16% of r²SCAN+rVV10's value.", "zero_point_term_to_add_eV": {"r²SCAN+rVV10": -0.03}}, {"quantity": "adsorption energy", "definition": "The energy of the path's start less that of the reactants apart. It's negative where the gas binds, before it reacts. Only places near the reacting sites were searched.", "eV": {"r²SCAN+rVV10": -0.45, "HSE06-D3(BJ)": -0.56, "rev-vdW-DF2": -0.42, "RPBE": 0.31, "ωB97M-V": -0.51}, "agreement": "The slab's 4 methods with dispersion agree on the sign, and span 0.14 eV, or 31% of r²SCAN+rVV10's value. RPBE, without dispersion, has the opposite sign to r²SCAN+rVV10."}, {"quantity": "reaction energy", "definition": "The energy of the products apart less that of the reactants apart. It's negative where the step releases energy. The surface after was relaxed from this path's end, and may not be in its lowest form.", "eV": {"r²SCAN+rVV10": 0.35, "HSE06-D3(BJ)": 0.31, "rev-vdW-DF2": 0.31, "RPBE": 0.54, "ωB97M-V": 0.37}, "agreement": "The slab's 4 methods with dispersion agree on the sign, and span 0.06 eV, or 17% of r²SCAN+rVV10's value. RPBE, without dispersion, has the same sign as r²SCAN+rVV10."}, {"quantity": "reaction energy before anything leaves", "definition": "The energy of the path's end less that of the reactants apart.", "eV": {"r²SCAN+rVV10": 0.07, "HSE06-D3(BJ)": -0.07, "rev-vdW-DF2": 0.05, "RPBE": 0.86, "ωB97M-V": -0.01}, "agreement": "The slab's 4 methods with dispersion disagree on the sign, and span 0.14 eV. RPBE, without dispersion, has the same sign as r²SCAN+rVV10."}, {"quantity": "desorption energy of what leaves", "definition": "The energy of the products apart less that of the path's end. It includes the surface's relaxation afterwards, and no barrier to it was searched for.", "eV": {"r²SCAN+rVV10": 0.29, "HSE06-D3(BJ)": 0.38, "rev-vdW-DF2": 0.26, "RPBE": -0.32, "ωB97M-V": 0.38}, "agreement": "The slab's 4 methods with dispersion agree on the sign, and span 0.12 eV, or 41% of r²SCAN+rVV10's value. RPBE, without dispersion, has the opposite sign to r²SCAN+rVV10."}], "notes": ["A separate search over sites and conformers found no product of this equation alone that lies more than 0.05 eV below this path's.", "No rate is given, since the barrier or the vibrations that were calculated don't support one."], "states": {"about": "All of these are r²SCAN+rVV10's, unless a key names another method. An atom's number is its place in the cell, and a bonded neighbour is any atom within about 1.3 times the sum of the covalent radii, which at a saddle can be a mere contact. Energies count from the surface before the step, with any arriving gas far away. An imaginary wavenumber is from DFT's curvature along a direction that the optimiser's model gave, so its size is a lower limit. Stiff vibrations are the harmonic ones above 1300 cm⁻¹, of the atoms around the reacting bonds alone. Bader's charges are left out where their basins were doubtful, and on a slab with covalent bonds between like atoms, where their signs can mislead. Löwdin's are on another scale, and are too positive by the electrons that their orbitals miss, as their mean shows. A slab's gap and edges are those of the whole thin slab at its k-points, surface states and underside included, so they aren't the material's own. Those points omit Γ, so they can overstate even the slab's gap, and serve only to compare states. Where a molecule has no bound empty level, its LUMO is a state of its box. The dipole is the whole cell's, and is positive where its positive end is on top.", "in_order": [{"state": "the surface before the step", "is": "a minimum", "lengths_Å": {"Ge50–H74": 1.54}, "stiff_vibrations_per_cm": [2052], "bonded_neighbours_Å": {"Ge50": "H74 1.54, Ge42 2.45, Ge47 2.45, Ge53 2.50", "H74": "Ge50 1.54"}, "loewdin_charges_e": {"Ge50": 0.1, "H74": -0.02, "mean of all atoms": 0.03}, "gap_eV": {"r²SCAN+rVV10": 1.39, "HSE06-D3(BJ)": 1.79}, "band_edges_from_the_vacuum_eV": {"r²SCAN+rVV10": {"highest_filled": -4.93, "lowest_empty": -3.54}, "HSE06-D3(BJ)": {"highest_filled": -5.11, "lowest_empty": -3.32}}, "dipole_e_Å": -0.01}, {"state": "the arriving gas", "is": "a molecule of SiC₅H₁₅N", "lengths_Å": {"Si81–N95": 1.73}, "bonded_neighbours_Å": {"Si81": "N95 1.73, C86 1.87, C82 1.87, C90 1.88", "N95": "C96 1.45, C94 1.45, Si81 1.73"}, "loewdin_charges_e": {"Si81": 1.33, "N95": -0.48, "mean of all atoms": 0.03}, "homo_lumo_gap_eV": {"r²SCAN+rVV10": 4.76, "HSE06-D3(BJ)": 5.12}}, {"state": "the path's start", "is": "a minimum", "energy_eV": -0.45, "lengths_Å": {"Ge50–N95": 3.74, "Si81–H74": 2.95, "Ge50–H74": 1.54, "Si81–N95": 1.73}, "stiff_vibrations_per_cm": [2024], "bonded_neighbours_Å": {"Ge50": "H74 1.54, Ge42 2.44, Ge47 2.44, Ge53 2.49", "H74": "Ge50 1.54", "Si81": "N95 1.73, C90 1.87, C82 1.87, C86 1.87", "N95": "C96 1.44, C94 1.44, Si81 1.73"}, "loewdin_charges_e": {"Ge50": 0.07, "H74": -0.01, "Si81": 1.32, "N95": -0.46, "mean of all atoms": 0.03}, "gap_eV": {"r²SCAN+rVV10": 1.39, "HSE06-D3(BJ)": 1.78}, "dipole_e_Å": 0.15}, {"state": "the saddle", "is": "a saddle", "energy_eV": 1.08, "lengths_Å": {"Ge50–N95": 2.07, "Si81–H74": 1.74, "Ge50–H74": 1.83, "Si81–N95": 1.99}, "angles_deg": {"H74–Ge50–N95": 68, "Si81–N95–Ge50": 94, "Ge50–H74–Si81": 113, "N95–Si81–H74": 72}, "imaginary_wavenumber_per_cm": 92, "stiff_vibrations_per_cm": [1387], "bonded_neighbours_Å": {"Ge50": "H74 1.83, N95 2.07, Ge42 2.46, Ge53 2.54, Ge47 2.55", "H74": "Si81 1.74, Ge50 1.83", "Si81": "H74 1.74, C82 1.88, C86 1.90, C90 1.91, N95 1.99", "N95": "C96 1.47, C94 1.47, Si81 1.99, Ge50 2.07"}, "loewdin_charges_e": {"Ge50": 0.32, "H74": -0.17, "Si81": 1.17, "N95": -0.35, "mean of all atoms": 0.03}, "gap_eV": {"r²SCAN+rVV10": 1.36, "HSE06-D3(BJ)": 1.76}, "dipole_e_Å": 0.16}, {"state": "the path's end", "is": "a minimum", "energy_eV": 0.07, "lengths_Å": {"Ge50–N95": 1.86, "Si81–H74": 1.49, "Ge50–H74": 3.51, "Si81–N95": 3.79}, "stiff_vibrations_per_cm": [2166], "bonded_neighbours_Å": {"Ge50": "N95 1.86, Ge42 2.45, Ge47 2.48, Ge53 2.50", "H74": "Si81 1.49", "Si81": "H74 1.49, C86 1.87, C82 1.87, C90 1.87", "N95": "C94 1.45, C96 1.45, Ge50 1.86"}, "loewdin_charges_e": {"Ge50": 0.39, "H74": -0.15, "Si81": 1.07, "N95": -0.39, "mean of all atoms": 0.03}, "gap_eV": {"r²SCAN+rVV10": 1.36, "HSE06-D3(BJ)": 1.77}, "dipole_e_Å": 0.18}, {"state": "the surface after the step", "is": "a minimum", "lengths_Å": {"Ge50–N95": 1.86}, "bonded_neighbours_Å": {"Ge50": "N95 1.86, Ge42 2.45, Ge47 2.48, Ge53 2.50", "N95": "C94 1.45, C96 1.45, Ge50 1.86"}, "loewdin_charges_e": {"Ge50": 0.39, "N95": -0.39, "mean of all atoms": 0.03}, "gap_eV": {"r²SCAN+rVV10": 1.37, "HSE06-D3(BJ)": 1.77}, "band_edges_from_the_vacuum_eV": {"r²SCAN+rVV10": {"highest_filled": -4.73, "lowest_empty": -3.37}, "HSE06-D3(BJ)": {"highest_filled": -4.94, "lowest_empty": -3.17}}, "dipole_e_Å": 0.1}, {"state": "the leaving gas", "is": "a molecule of SiC₃H₁₀", "lengths_Å": {"Si81–H74": 1.49}, "stiff_vibrations_per_cm": [2172], "bonded_neighbours_Å": {"H74": "Si81 1.49", "Si81": "H74 1.49, C86 1.87, C90 1.87, C82 1.87"}, "loewdin_charges_e": {"H74": -0.13, "Si81": 1.09, "mean of all atoms": 0.04}, "homo_lumo_gap_eV": {"r²SCAN+rVV10": 7.37, "HSE06-D3(BJ)": 7.67}}]}, "structures": {"about": "Positions in Å of the reacting groups and the atoms that hold them, with the vacuum along +z. The slab is periodic in its plane, so two bonded atoms may be printed a cell apart. The minima and saddles are r²SCAN+rVV10's.", "the path's start": "Ge42 7.16 6.99 13.99; Ge47 9.98 9.81 14.00; Ge50 9.02 7.95 15.25; Ge53 10.78 6.19 15.25; H74 8.66 8.34 16.69; Si81 8.89 8.72 19.61; C82 10.67 8.99 19.12; H83 10.98 10.03 19.19; H84 11.33 8.42 19.78; H85 10.86 8.65 18.10; C86 8.63 9.39 21.35; H87 7.60 9.27 21.67; H88 8.87 10.45 21.40; H89 9.27 8.87 22.07; C90 8.50 6.90 19.60; H91 7.50 6.67 19.97; H92 9.21 6.37 20.24; H93 8.58 6.48 18.59; C94 6.52 9.09 18.16; N95 7.87 9.51 18.45; C96 8.18 10.80 17.88; H97 6.32 8.10 18.56; H98 6.35 9.05 17.07; H99 5.77 9.79 18.58; H100 9.21 11.10 18.12; H101 7.51 11.59 18.25; H102 8.09 10.78 16.78", "the saddle": "Ge42 7.14 6.96 13.99; Ge47 9.93 9.76 14.10; Ge50 8.93 7.84 15.44; Ge53 10.85 6.17 15.26; H74 8.54 6.75 16.86; Si81 8.71 7.57 18.39; C82 10.52 8.07 18.48; H83 10.64 8.92 19.16; H84 11.13 7.25 18.87; H85 10.96 8.36 17.52; C86 7.74 8.40 19.79; H87 6.70 8.05 19.82; H88 7.72 9.49 19.76; H89 8.19 8.10 20.73; C90 8.55 5.77 19.01; H91 7.53 5.40 18.86; H92 8.77 5.71 20.08; H93 9.22 5.10 18.46; C94 6.67 8.82 16.87; N95 8.13 8.90 17.02; C96 8.52 10.30 17.19; H97 6.35 7.77 16.84; H98 6.34 9.31 15.95; H99 6.18 9.30 17.72; H100 9.59 10.38 17.37; H101 7.98 10.75 18.03; H102 8.27 10.88 16.30", "the path's end": "Ge42 7.15 6.98 14.02; Ge47 9.97 9.81 14.02; Ge50 9.03 7.90 15.29; Ge53 10.81 6.15 15.28; H74 8.43 5.39 17.66; Si81 8.04 5.25 19.09; C82 9.57 5.46 20.14; H83 9.33 5.37 21.20; H84 10.32 4.70 19.90; H85 10.03 6.44 19.99; C86 6.77 6.55 19.53; H87 5.85 6.42 18.95; H88 7.14 7.56 19.32; H89 6.51 6.49 20.59; C90 7.31 3.55 19.37; H91 6.45 3.38 18.71; H92 6.97 3.44 20.40; H93 8.04 2.76 19.17; C94 7.47 9.41 17.00; N95 8.49 8.38 17.00; C96 9.56 8.70 17.93; H97 6.64 9.13 16.34; H98 7.85 10.40 16.66; H99 7.06 9.55 18.00; H100 10.33 7.93 17.90; H101 9.17 8.74 18.95; H102 10.04 9.67 17.73"}, "run_times": ["search for the step's paths with the learned potential PET-MAD and D3(BJ) (102 atoms): 8,845 s on 16 vCPUs (AMD EPYC).", "first guesses at the step's saddles with the learned potential PET-MAD and D3(BJ) (102 atoms): 510 s on 16 vCPUs (AMD EPYC).", "searches for saddles and their ends with a learned potential, and not DFT, 3 runs (102 atoms): 14 to 737 s each on one shared H100.", "turning groups about their bonds, with no energies: 2 s on 4 vCPUs (Intel Xeon).", "relaxations with a learned potential, and not DFT, 2 runs (88 to 102 atoms): 17 to 31 s each on one shared H100.", "checks of the proposed structures with the learned potential PET-MAD and D3(BJ), 2 runs (102 atoms): 72 to 83 s each on 8 vCPUs (AMD EPYC).", "r²SCAN+rVV10 relaxation in our DFT code, with the learned potential PET-MAD choosing the steps, 8 runs (80 to 102 atoms): 62 to 189 s each on 16 vCPUs (AMD EPYC, Intel Xeon).", "r²SCAN+rVV10 single point in our DFT code, with a search for lower electronic states, 11 runs (80 to 102 atoms): 137 to 406 s each on 16 vCPUs (AMD EPYC, Intel Xeon).", "r²SCAN+rVV10 relaxation of a molecule in our DFT code, with the learned potential PET-MAD choosing the steps, 2 runs (14 to 22 atoms): 24 to 36 s each on 8 vCPUs (AMD EPYC).", "r²SCAN+rVV10 single point of a molecule in our DFT code, with a search for lower electronic states, 2 runs (14 to 22 atoms): 35 to 91 s each on 8 vCPUs (AMD EPYC, Intel Xeon).", "r²SCAN+rVV10 search for saddles and their ends in our DFT code, with the learned potential PET-MAD choosing the steps (102 atoms): 971 s on 16 vCPUs (AMD EPYC).", "search for the lowest product with the learned potential PET-MAD and D3(BJ) (102 atoms): 199 s on 16 vCPUs (AMD EPYC).", "rev-vdW-DF2 single point of a molecule in our DFT code, with a search for lower electronic states, 2 runs (14 to 22 atoms): 20 to 27 s each on 8 vCPUs (AMD EPYC, Intel Xeon).", "RPBE single point of a molecule in our DFT code, with a search for lower electronic states, 2 runs (14 to 22 atoms): 12 to 18 s each on 8 vCPUs (AMD EPYC, Intel Xeon).", "HSE06-D3(BJ) single point of a molecule in our DFT code, with a search for lower electronic states (22 atoms): 12 s on one H200.", "ωB97M-V single point of a molecule in our DFT code, with a search for lower electronic states (22 atoms): 13 s on one H200.", "HSE06-D3(BJ) single point of a molecule in our DFT code, with a search for lower electronic states (14 atoms): 36 s on 8 vCPUs (Intel Xeon).", "ωB97M-V single point of a molecule in our DFT code, with a search for lower electronic states (14 atoms): 191 s on 8 vCPUs (Intel Xeon).", "rev-vdW-DF2 single point in our DFT code, with a search for lower electronic states (80 atoms): 116 s on 16 vCPUs (Intel Xeon).", "RPBE single point in our DFT code, with a search for lower electronic states (80 atoms): 105 s on 16 vCPUs (AMD EPYC).", "HSE06-D3(BJ) single point in our DFT code, with a search for lower electronic states (80 atoms): 20 s on one H200.", "ωB97M-V single point in our DFT code, with a search for lower electronic states (80 atoms): 57 s on one H100.", "rev-vdW-DF2 single points on 4 structures in our DFT code, with a search for lower electronic states (102 atoms): 578 s on 16 vCPUs (AMD EPYC).", "RPBE single points on 4 structures in our DFT code, with a search for lower electronic states (102 atoms): 263 s on 16 vCPUs (AMD EPYC).", "HSE06-D3(BJ) single points on 4 structures in our DFT code, with a search for lower electronic states (102 atoms): 82 s on one H200.", "ωB97M-V single points on 4 structures in our DFT code, with a search for lower electronic states (102 atoms): 235 s on one H200.", "r²SCAN+rVV10 force constants by finite differences in our DFT code, 5 runs (80 to 102 atoms): 434 to 3,116 s each on 16 vCPUs (AMD EPYC, Intel Xeon).", "r²SCAN+rVV10 force constants by finite differences in our DFT code, 2 runs (14 to 22 atoms): 177 to 260 s each on 8 vCPUs (AMD EPYC, Intel Xeon)."]}